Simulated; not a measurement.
{"formula": "Y2Fe17", "space_group": "R-3m", "property": "magnetic ground state among collinear orders", "method": {"name": "r²SCAN", "program": "dft", "known_error": "On metals of V to Ni other than oxides and halides in our tests, it told rightly whether a magnet has a net moment or is an antiferromagnet in 82 of 96, made strong magnets' net moments 14% too large on average, and gave moments to 13 of 22 that have no magnetic order. Its competing phases and elements may have used one too. Put on one zero, their energies agreed within 0.13 meV per atom in nine of ten, but about one magnetic run in fifty ended in another state."}, "notes": ["The moments are spins alone, and a site's is that within a sphere whose radius is about 0.4 of its atom's shortest bond.", "A label such as Fe1 counts that element's sites, in the structure's order.", "Moments that are too large can reverse the polarisation's sign, as they do in iron.", "r²SCAN puts the magnetic metals Cr, Fe and Co too low in energy beside many of their compounds, so one that has been made can seem unstable, most of all where that element is among its competing phases.", "In our tests r²SCAN made most magnetic metals' net moments too large, a few by over half. A weak moment can be several times too large, and even a large one may not be real."], "caution": "Some of these results are doubtful; see the notes after them.", "values": {"magnetic_order": "ferromagnetic", "kind_of_order_is_decided_in_this_method": true, "net_moment_μB_per_formula_unit": 42.98, "magnetisation_T": 1.92, "site_moments_μB": {"Y": -0.39, "Fe1": 2.91, "Fe2": 2.59, "Fe3": 2.8, "Fe4": 2.79}, "spin_polarisation_at_fermi_level_percent": -47, "list_of_orders": [{"order": "parallel spins", "energy_meV_per_magnetic_atom": 0}, {"order": "spins opposed in none of the Fe1–Fe1 pairs at 2.39 Å, none of the Fe2–Fe3 pairs at 2.43 Å, none of the Fe2–Fe4 pairs at 2.47 Å and all of the Fe1–Fe2 pairs at 2.62 Å", "energy_meV_per_magnetic_atom": 161}, {"order": "spins opposed in all of the Fe1–Fe1 pairs at 2.39 Å, half of the Fe2–Fe3 pairs at 2.43 Å, none of the Fe2–Fe4 pairs at 2.47 Å and none of the Fe1–Fe2 pairs at 2.62 Å", "energy_meV_per_magnetic_atom": 223}]}, "measured": ["Measured: saturation moment per atom 1.79 μB (Th2Zn17 type).", "Measured: saturation moment per atom 1.768 μB (powder, 4.2 K, vibrating sample magnetometer).", "Measured: saturation moment per atom 1.737 μB (10 K, neutron powder diffraction)."], "structure": {"cell": {"a": 8.559, "c": 12.355}, "sites": [["Y", "6c", 0, 0, 0.3397], ["Fe", "6c", 0, 0, 0.0966], ["Fe", "9d", 0.5, 0, 0.5], ["Fe", "18f", 0.2925, 0, 0], ["Fe", "18h", 0.1663, 0.8337, 0.1784]], "relaxed_in": "r²SCAN", "starting_structure": "a calculated one from the Materials Project"}, "ground_state": {"method": "r²SCAN", "program": "dft", "energy_above_hull_meV_per_atom": 12}, "notes_on_the_results": {"notes": ["By their coarse meshes of k-points, the list's energies can be several meV off.", "The polarisation is averaged over about 0.1 eV, and is negative since it favours the minority spin.", "The opposed moments on Y are too small to count in the order's name, and over 0.5 μB they would make it ferrimagnetic.", "This is the lowest state found from 14 collinear starts. The list's distances and energies, per Fe, are from rougher runs with fewer k-points, on the structure relaxed from parallel spins. With the two compared states relaxed and with the full k-points, the best other state lies 151 meV per Fe higher. The list leaves out further states, from +256 up."]}}